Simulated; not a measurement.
{"formula": "GdNpPO", "space_group": "Pmc2_1", "property": "Mössbauer parameters", "of": {"nucleus": "155Gd"}, "method": {"name": "r²SCAN", "program": "dft", "known_error": "In our tests its isomer shifts missed 17 measured ones by 0.02 mm/s on average, of a range of 0.7."}, "notes": ["The parameters are for atoms at rest. Velocities are for the γ ray of 86.5 keV. The coupling is eQVzz, for the ground level's tabulated quadrupole moment Q of +1270 mb (Stone, IAEA, INDC(NDS)-0833, 2021).", "The isomer shift is against a source in SmPd₃, from the density at the nucleus by a straight line that is fitted to the measured shifts of 17 sites. Thirteen of those sites are in closely related silicides, and none is in an oxide. In our tests on three metals, Vzz was 0.4 to 1.6 times the measured one.", "Spin–orbit coupling is left out, which can move the gradients at and beside Gd and Np. In our tests it moved some heavy elements' by next to nothing, and Bi's in Bi₂Se₃ by over half.", "The gradients are those of the magnetic state, whose order, uneven filling of the orbitals or slight distortion can give a site a gradient or an asymmetry that the structure's symmetry forbids.", "The remaining notes are on the crystal's structure and ground state.", "A partly filled 5f shell has several states in r²SCAN, and a calculation can end in one that is up to 0.1 eV per atom above the lowest, with another gap and another ranking of the magnetic orders.", "The ground state's moments on neptunium are the spins alone, without the orbital moments that spin–orbit coupling brings. The real moments on neptunium, and their order, may be quite different, or they may vanish.", "r²SCAN puts the filled 5f levels of neptunium too high and the empty ones too low, so the real gap may be much wider than r²SCAN's.", "The ground state's two gaps alone don't show whether spin–orbit coupling has inverted the bands.", "r²SCAN can choose the wrong magnetic order, or give one to a crystal that really has none."], "caution": "The crystal's structure or ground state is in some doubt; see the notes after the results.", "structure": {"cell": {"a": 4.194, "b": 7.749, "c": 5.779}, "sites": [["Gd", "2a", 0, 0.1221, 0], ["Np", "2b", 0.5, 0.298, 0.4539], ["P", "2b", 0.5, 0.3438, 0.9529], ["O", "2a", 0, 0.1691, 0.3929]], "relaxed_in": "r²SCAN", "starting_structure": "a calculated one from the Open Quantum Materials Database"}, "values": {"sites": {"Gd": {"isomer_shift_mm_per_s": 0.45, "quadrupole_coupling_mm_per_s": 7.83, "Vzz_1e21_V_per_m2": 17.8, "asymmetry": 0.53, "Vzz_axis": "at 30° to its shortest bond (to O)"}}}, "ground_state": {"method": "r²SCAN", "program": "dft", "energy_above_hull_meV_per_atom": 277, "magnetic_order": "antiferromagnetic"}, "notes_on_the_results": {"notes": ["No hyperfine field is given, since in our tests at Eu and Gd its contact part was 3 to 8 times the whole measured field.", "The remaining notes are on the crystal's structure and ground state.", "In its magnetic order, a distortion shifts atoms by up to 0.02 Å, which is averaged out in the structure that is given."]}, "run_times": {"this_property": ["r²SCAN single point with electric field gradients (16 atoms, 120 k-points, spin-polarised): 2.2 min on 16 vCPUs (Intel Xeon)."]}}